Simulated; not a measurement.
{"formula": "Nb3Cr3C", "space_group": "Fd-3m", "property": "surface energy and work function", "of": {"face": "(1 1 1)", "terminations": ["3 Nb, with CrC3 at 0.45 Å beneath it as cut", "3 Cr, with 3 Nb at 0.14 Å beneath it as cut"]}, "method": {"name": "r²SCAN on a slab", "program": "dft", "known_error": "In our r²SCAN tests, work functions were 0.2 eV too low on average and up to 0.7 (37 faces of 16 crystals), and five elements' mean surface energies within 21% of measurement; compounds' are untested."}, "notes": ["The slab has no spin, so any moment that Cr would take up at the face is left out.", "The surface stress is rough: in our test on one face of a metal, it went from 0.8 to 1.9 N/m with the mesh and the thickness.", "The cut breaks 26.2 Nb–Cr (2.80 to 2.93 Å), 21.0 Nb–Nb (3.02 to 3.13 Å), 5.2 Cr–Cr (2.46 Å) and 5.2 Nb–C (2.18 Å) bonds per nm², for the two new faces together.", "The slab's two sides differ, so its energy and stress are their means, and any pair of numbers is in the order of the terminations.", "The slab is bare and stoichiometric. A learned potential (PET-OMat) chose its cut and starting positions, from which r²SCAN relaxed it, with its middle held. A reconstruction may have been missed, and no other thickness was tried.", "The remaining notes are on the crystal's structure and ground state.", "r²SCAN puts the magnetic metals Cr, Fe and Co too low in energy beside many of their compounds, so one that has been made can seem unstable, most of all where that element is among its competing phases."], "structure": {"origin_choice": 2, "cell": {"a": 11.498}, "sites": [["Nb", "48f", 0.4326, 0.125, 0.125], ["Cr", "16c", 0, 0, 0], ["Cr", "32e", 0.2034, 0.2034, 0.2034], ["C", "16d", 0.5, 0.5, 0.5]], "relaxed_in": "r²SCAN", "starting_structure": "a calculated one from the Materials Project", "slab": {"atoms": 56, "thickness_A": 13.3, "surface_cell": {"a": 8.13, "b": 8.13, "gamma": 120.0}}}, "values": {"mean_surface_energy_J_per_m2": 2.8, "work_function_eV": [4.03, 4.32], "mean_tensile_surface_stress_averaged_over_directions_N_per_m": 2.9, "outer_atoms_move_out_from_slab_middle_A": [{"Nb": -0.22}, {"Cr": -0.21}]}, "ground_state": {"method": "r²SCAN", "program": "dft", "energy_above_hull_meV_per_atom": 139, "magnetic_order": "none"}, "run_times": {"this_property": ["The learned potential PET-OMat, first guess at the structure, which DFT may not use (28 atoms): 7 s on 4 vCPUs (AMD EPYC).", "The learned potential PET-OMat, screening and relaxations of candidate slabs, 4 runs: from 71 s to 3.6 min (both of those: at most 112 atoms, 1 face) on 16 vCPUs, summing to 9.5 min.", "r²SCAN relaxation in a fixed cell (56 atoms, 25 k-points, cell with vacuum, 8 steps): 4.2 min on 4 vCPUs (AMD EPYC 9R45).", "r²SCAN relaxation in a fixed cell (84 atoms, 20 k-points, cell with vacuum, 10 steps): 3.6 min on 16 vCPUs (AMD EPYC).", "r²SCAN single point, 2 runs (cell with vacuum): 51 s (56 atoms, 49 k-points) and 91 s (84 atoms, 35 k-points) on 16 vCPUs (AMD EPYC).", "r²SCAN single point, 2 runs (28 atoms): 2.5 min (490 k-points) and 5.0 min (560 k-points) on 4 vCPUs.", "r²SCAN relaxation in a fixed cell, 4 runs (cell with vacuum): from 1.7 min (56 atoms, 25 k-points, 7 steps) to 7.6 min (84 atoms, 20 k-points, 11 steps) on 16 vCPUs (AMD EPYC), summing to 13 min.", "r²SCAN single point, 5 runs: from 75 s (56 atoms, 49 k-points, cell with vacuum) to 2.9 min (84 atoms, 35 k-points, cell with vacuum) on 16 vCPUs (AMD EPYC), summing to 8.6 min.", "Together these used 11 vCPU-hours.", "These runs were for 6 cuts of its faces together."]}}